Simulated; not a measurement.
{"material": "amorphous Al₅₅B₂₅Si₂₀ oxide", "family": "silicate glasses and oxynitrides", "design": {"base": "Al", "second": "B", "second_percent": 25, "third": "Si", "third_percent": 20, "fourth": null, "fourth_percent": 0, "nitrogen": 0}, "nominal_atomic_percent": {"Al": 21.15, "B": 9.62, "O": 61.54, "Si": 7.69}, "method": "One cell of this glass, which learned potentials quenched from the melt and DFT then relaxed. One cell's values scatter about the glass's. Springs kept the hot anions from pairing. So fast a quench leaves more disorder than a real glass has, and the composition may really crystallise or unmix. VASP then calculated the cells in r²SCAN+rVV10 at one k-point, without spin. A cell counts as relaxed if no force is over 0.15 eV/Å. A learned potential proposes how the ions follow a strain or a field, and directions in which it slides are pinned. That can leave one cell's modulus a fifth too high. The moduli are Voigt's averages, an upper bound. Neighbours are counted within 1.32 times the cation's usual distance to its three nearest anions, and their means are over the cations. The mean bond length averages each kind of bond's median. The formation energy is from the elements' crystals and molecules, whose runs had their own cutoff and k-meshes, with no correction. The electrons' responses are plain r²SCAN's. The spectrum is of independent electrons on a finer mesh, with the empty bands raised by HSE06's shift. Tauc's line is fitted where α is 30,000 to 200,000 per cm, and no gap is given where it ends well below the cells' lowest transitions. The index is at 633 nm, from ε∞ in a finite field, with that spectrum's dispersion.", "check_against_measurements": {"summary": "Against measurements on dense films and bulk glasses of oxides and oxynitrides, this method's mean error, and its root-mean-square error in a change, were: density 1% low and 5% (45 cases); Young's modulus 18% low and 21% (29 cases); index 1% high and 3% (34 cases); dielectric constant κ 3% low and 37% (76 cases); Tauc gap 13% low and 23% (31 cases, and 1 with no value). Over amorphous materials of all sorts, they were 1% high and 2% for 50 bond lengths, and 1% high and 13% for 53 coordination numbers. No formation energy or thermal conductivity was compared.", "properties": {"density": {"bar": "met", "least_change_taken_as_resolved": "12%"}, "Young's modulus": {"bar": "missed, with an error in a change of 21% (23% among films), against a bar of 11% and 64% for predicting no change", "least_change_taken_as_resolved": "26%"}, "refractive index": {"bar": "missed, with an error in a change of 4.1% among films, against a bar of 3.5% and 19% for predicting no change", "least_change_taken_as_resolved": "7%"}, "dielectric constant κ": {"bar": "missed, with an error in a change of 37% (45% among films), against a bar of 15% and 90% for predicting no change", "least_change_taken_as_resolved": "57%"}, "Tauc gap": {"bar": "missed, with an error in a change of 23%, against a bar of 9% and 39% for predicting no change", "least_change_taken_as_resolved": "26%"}, "mean bond length": {"bar": "missed, with an error in a change of 2.7% among films, against a bar of 2% and 22% for predicting no change", "least_change_taken_as_resolved": "4%"}, "mean coordination number": {"bar": "missed, with an error in a change of 13% (15% among films), against a bar of 10% and 69% for predicting no change", "least_change_taken_as_resolved": "17%"}}}, "atoms_in_the_cell": {"Al": 22, "B": 10, "O": 64, "Si": 8}, "density_g_per_cm3": 2.642, "youngs_modulus_gpa": 89.06, "mean_coordination": 3.95, "mean_bond_length_angstrom": 1.67, "formation_energy_ev_per_atom": -2.968, "static_dielectric_constant": 5.926, "refractive_index": 1.582, "tauc_gap_ev": 6.621, "bulk_modulus_gpa": 72.829, "shear_modulus_gpa": 34.355, "electronic_dielectric_constant": 2.472, "hse06_gap_between_levels_at_gamma_ev": 6.072, "failures": [], "structure_from_the_learned_potential": {"cubic_cell_side_angstrom": 10.707, "positions_angstrom": {"Al": [[7.734, 4.519, 2.102], [10.115, 3.012, 1.017], [1.198, 3.67, 8.861], [6.35, 8.597, 5.396], [7.12, 1.679, 1.311], [5.427, 4.22, 0.442], [5.536, 1.678, 9.25], [6.871, 4.412, 8.119], [2.74, 3.978, 4.789], [4.065, 7.864, 6.537], [9.549, 0.142, 1.563], [3.608, 7.276, 3.934], [5.449, 8.424, 1.391], [9.143, 5.671, 8.887], [5.269, 9.47, 8.456], [2.596, 7.781, 1.107], [10.571, 10.664, 4.449], [3.007, 1.156, 3.287], [9.539, 2.463, 8.821], [5.579, 2.925, 6.258], [9.482, 8.086, 0.402], [2.788, 0.705, 8.181]], "B": [[3.585, 3.429, 9.283], [2.777, 4.514, 0.727], [1.587, 3.31, 2.409], [3.543, 10.416, 1.032], [1.119, 6.098, 4.685], [2.775, 7.653, 9.006], [3.425, 5.18, 7.61], [5.607, 0.627, 4.739], [0.194, 7.023, 2.618], [6.703, 10.017, 3.063]], "O": [[6.121, 2.724, 7.996], [2.679, 0.024, 6.595], [6.76, 1.043, 10.382], [2.446, 9.535, 0.706], [5.105, 7.425, 4.881], [4.211, 4.399, 8.407], [5.994, 7.699, 10.602], [1.148, 3.609, 5.325], [1.727, 7.477, 8.136], [6.725, 5.815, 1.449], [1.448, 7.473, 2.314], [2.058, 4.924, 7.65], [4.011, 7.703, 2.232], [0.497, 2.572, 2.344], [1.811, 0.087, 4.062], [9.578, 10.266, 3.139], [0.443, 9.436, 5.571], [2.898, 8.467, 5.217], [0.169, 5.276, 8.847], [2.534, 4.101, 10.132], [2.733, 2.462, 8.577], [6.396, 10.113, 4.448], [7.639, 4.134, 3.758], [8.588, 9.759, 0.316], [6.165, 1.454, 5.595], [0.024, 2.899, 10.064], [2.83, 7.129, 10.243], [4.753, 9.905, 0.768], [0.152, 6.212, 3.743], [4.443, 0.713, 4.11], [7.866, 8.338, 6.175], [0.256, 8.6, 10.371], [1.716, 4.425, 1.596], [1.658, 10.587, 9.165], [6.688, 8.774, 2.556], [8.508, 6.773, 10.246], [0.82, 6.298, 5.968], [6.763, 4.268, 6.245], [6.52, 3.278, 1.429], [9.79, 7.369, 1.935], [8.511, 3.941, 8.749], [8.493, 6.048, 5.356], [0.134, 2.718, 7.599], [8.858, 1.725, 1.227], [3.993, 4.893, 1.128], [2.524, 5.793, 4.326], [4.512, 0.376, 8.685], [3.819, 8.379, 8.438], [6.937, 9.671, 8.899], [6.825, 0.477, 2.449], [9.182, 4.427, 1.223], [4.625, 2.885, 10.165], [8.896, 0.861, 8.973], [3.255, 0.877, 1.594], [4.08, 3.473, 5.67], [0.324, 0.319, 0.727], [9.84, 6.948, 7.614], [3.939, 6.196, 6.927], [2.661, 2.95, 3.266], [10.321, 1.395, 5.327], [6.349, 5.099, 9.818], [7.613, 6.118, 7.847], [9.253, 3.665, 5.864], [5.34, 9.085, 6.745]], "Si": [[8.052, 4.504, 5.229], [7.874, 10.619, 9.75], [0.813, 6.252, 7.595], [10.621, 2.812, 5.942], [1.984, 9.848, 5.459], [8.465, 6.966, 6.674], [1.067, 9.994, 10.501], [6.92, 6.413, 10.665]]}}, "structure_relaxed_by_dft": {"cubic_cell_side_angstrom": 10.703, "positions_angstrom": {"Al": [[7.736, 4.527, 2.099], [10.114, 3.015, 1.015], [1.199, 3.665, 8.864], [6.353, 8.593, 5.402], [7.122, 1.683, 1.308], [5.426, 4.226, 0.453], [5.528, 1.677, 9.259], [6.867, 4.401, 8.122], [2.745, 3.979, 4.79], [4.07, 7.86, 6.538], [9.542, 0.143, 1.561], [3.616, 7.272, 3.938], [5.449, 8.422, 1.385], [9.14, 5.657, 8.89], [5.254, 9.476, 8.444], [2.596, 7.788, 1.121], [10.578, 10.657, 4.439], [3.007, 1.154, 3.285], [9.539, 2.455, 8.815], [5.578, 2.911, 6.259], [9.475, 8.083, 0.396], [2.781, 0.716, 8.177]], "B": [[3.583, 3.438, 9.285], [2.771, 4.52, 0.731], [1.576, 3.303, 2.417], [3.54, 10.424, 1.028], [1.119, 6.088, 4.686], [2.782, 7.643, 9.018], [3.429, 5.176, 7.597], [5.607, 0.613, 4.728], [0.19, 7.021, 2.62], [6.723, 10.01, 3.047]], "O": [[6.114, 2.712, 7.995], [2.672, 0.03, 6.591], [6.763, 1.05, 10.375], [2.446, 9.534, 0.694], [5.113, 7.419, 4.883], [4.215, 4.404, 8.407], [5.979, 7.696, 10.586], [1.143, 3.636, 5.316], [1.728, 7.472, 8.151], [6.718, 5.818, 1.448], [1.446, 7.491, 2.329], [2.056, 4.922, 7.649], [4.016, 7.713, 2.241], [0.48, 2.568, 2.355], [1.808, 0.081, 4.055], [9.572, 10.257, 3.137], [0.439, 9.429, 5.568], [2.901, 8.461, 5.214], [0.167, 5.263, 8.849], [2.529, 4.114, 10.126], [2.725, 2.466, 8.577], [6.391, 10.091, 4.433], [7.631, 4.141, 3.753], [8.585, 9.757, 0.309], [6.172, 1.45, 5.579], [0.025, 2.888, 10.062], [2.838, 7.124, 10.26], [4.753, 9.908, 0.78], [0.15, 6.2, 3.741], [4.435, 0.687, 4.105], [7.863, 8.342, 6.192], [0.252, 8.593, 10.358], [1.703, 4.414, 1.594], [1.655, 10.591, 9.159], [6.712, 8.772, 2.52], [8.5, 6.773, 10.24], [0.825, 6.306, 5.969], [6.759, 4.258, 6.249], [6.527, 3.285, 1.428], [9.783, 7.359, 1.926], [8.506, 3.927, 8.755], [8.486, 6.05, 5.359], [0.136, 2.724, 7.592], [8.859, 1.728, 1.215], [3.99, 4.9, 1.133], [2.532, 5.79, 4.327], [4.5, 0.383, 8.687], [3.83, 8.365, 8.439], [6.919, 9.667, 8.896], [6.839, 0.488, 2.453], [9.182, 4.433, 1.216], [4.622, 2.887, 10.174], [8.896, 0.854, 8.954], [3.24, 0.894, 1.586], [4.073, 3.467, 5.689], [0.32, 0.313, 0.729], [9.839, 6.936, 7.618], [3.94, 6.193, 6.913], [2.656, 2.947, 3.275], [10.345, 1.397, 5.315], [6.35, 5.088, 9.817], [7.612, 6.105, 7.848], [9.246, 3.66, 5.856], [5.331, 9.098, 6.734]], "Si": [[8.044, 4.506, 5.229], [7.871, 10.613, 9.737], [0.818, 6.246, 7.598], [10.621, 2.818, 5.934], [1.983, 9.839, 5.457], [8.465, 6.966, 6.681], [1.064, 9.989, 10.492], [6.914, 6.414, 10.656]]}}, "run_times": ["melt and quench on the learned potential PET-MAD-S 1.6 (with VASP's single points, to correct its pressure), 6 runs (99 to 104 atoms): 3,934 to 8,852 s each on 4 vCPUs (AMD EPYC, Intel Xeon).", "r²SCAN+rVV10 relaxation in VASP, 6 runs (99 to 104 atoms): 181 to 474 s each on 16 vCPUs (AMD EPYC, Intel Xeon).", "r²SCAN response to a field in VASP, 4 runs (99 to 104 atoms): 768 to 1,307 s each on 16 vCPUs (AMD EPYC).", "r²SCAN+rVV10 force constants in VASP, 4 runs (99 to 104 atoms): 564 to 629 s each on 16 vCPUs (AMD EPYC, Intel Xeon).", "r²SCAN+rVV10 elastic constants in VASP, 6 runs (99 to 104 atoms): 710 to 942 s each on 16 vCPUs (AMD EPYC, Intel Xeon).", "HSE06 levels in VASP, 4 runs (99 to 104 atoms): 94 to 126 s each on 16 vCPUs (AMD EPYC, Intel Xeon).", "r²SCAN optical spectrum in VASP, 4 runs (99 to 104 atoms): 550 to 749 s each on 16 vCPUs (AMD EPYC).", "r²SCAN response to a field in VASP (again, by damped steps, as the Born charges had missed their sum rule) (104 atoms): 1,020 s on 16 vCPUs (Intel Xeon)."]}